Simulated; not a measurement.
{"formula": "CaBi2Al2O7", "space_group": "R32", "property": "relaxed structure and formation energy", "method": {"name": "r²SCAN", "program": "dft", "known_error": "On oxides and halides in our tests, it missed measured formation enthalpies by 0.07 eV per atom and volumes by 1% on average. Its competing phases and elements may have used any of our builds. Put on one zero, their energies agreed within 0.13 meV per atom in nine of ten, but about one magnetic run in fifty ended in another state."}, "notes": ["A learned potential took the relaxation's first steps, and DFT finished it. No distortion of lower symmetry was looked for, except any that an order of spins or orbitals brings, so the crystal may be unstable against one.", "The values with spin–orbit coupling rest on a further run, with no atom moved. All the others leave it out. In our tests on four compounds of Pb, formation energies lay 0.12 eV per atom below measured enthalpies on average without the coupling, and 0.03 below with it.", "The hull is built from a list of measured and predicted phases of these elements, in the same method. Most of those were relaxed by a learned potential and then loosely by DFT, which in a few left the potential's cell as it was.", "Without spin–orbit coupling, which lowers free atoms of Tl, Pb, Bi and Po, the cohesive energy is too high.", "A label such as O1 counts that element's sites, in the structure's order.", "The formation energy is relative to fcc Ca, rhombohedral Bi, fcc Al and O₂ molecules.", "Our list of phases has no other structure of this formula, so none was compared.", "With spin–orbit coupling a gap in r²SCAN is usually too narrow, so it needn't be nearer the real one than the gap without."], "values": {"formation_energy_eV_per_atom": -2.405, "energy_above_hull_meV_per_atom": 79, "cohesive_energy_eV_per_atom": 5.22, "band_gap_eV": 3.81, "gap_is_direct": false, "least_direct_gap_eV": 3.82, "density_g_per_cm3": 5.54, "volume_Å3_per_atom": 15.59, "magnetic_order": "none", "formation_energy_with_spin_orbit_eV_per_atom": -2.344, "band_gap_with_spin_orbit_eV": 3.66, "least_direct_gap_with_spin_orbit_eV": 3.67, "dimensions_of_bonding": 3, "is_polar": false, "nearest_neighbours_Å": {"Al–O": 1.75, "Bi–O": 2.08, "Ca–O": 2.43}, "neighbours": {"Ca": "6 O at 2.43 Å [CaO₆ trigonal prism]", "Al": "4 O (1 at 1.75 and 3 at 1.76 Å) [AlO₄ tetrahedron]", "Bi": "3 O at 2.08 Å [BiO₃ trigonal pyramid]", "O1": "2 Al at 1.75 Å (180° apart)", "O2": "1 Al at 1.76 Å, 1 Bi at 2.08 Å (Al–O–Bi 109°) and 1 Ca at 2.43 Å"}, "shortest_distances_of_other_pairs_Å": {"Al–Bi": 3.14, "Al–Al": 3.5, "Ca–Al": 3.69, "Bi–Bi": 3.89}, "lowest_mixture_of_other_formulas": [{"formula": "Bi2Al4O9", "space_group": "Pbam", "share_of_atoms": 0.417, "formation_energy_eV_per_atom": -2.661, "structure_is_from": "the Materials Project"}, {"formula": "CaBi2O4", "space_group": "C2/c", "share_of_atoms": 0.389, "formation_energy_eV_per_atom": -1.875, "structure_is_from": "the Materials Project"}, {"formula": "CaAl2O4", "space_group": "P2_1/m", "share_of_atoms": 0.194, "formation_energy_eV_per_atom": -3.327, "structure_is_from": "the Materials Project"}], "energy_above_that_mixture_meV_per_atom": 79}, "structure": {"cell": {"a": 5.351, "c": 22.642}, "sites": [["Ca", "3a", 0, 0, 0], ["Al", "6c", 0, 0, 0.4227], ["Bi", "6c", 0, 0, 0.2188], ["O", "3b", 0, 0, 0.5], ["O", "18f", 0.0102, 0.6483, 0.066]], "relaxed_in": "r²SCAN", "before_relaxation": {"source": "a guess, made by putting other elements into a structure that a learned potential had relaxed, and scaling its cell", "space_group": "R32", "cell": {"a": 5.271, "c": 22.77}, "sites": [["Ca", "3a", 0, 0, 0], ["Al", "6c", 0, 0, 0.4243], ["Bi", "6c", 0, 0, 0.2227], ["O", "3b", 0, 0, 0.5], ["O", "18f", 0.0014, 0.6324, 0.0651]]}}, "notes_on_the_results": {"notes": ["Through its 6 O, Ca shares corners with 6 Al and 6 Bi. Through its 4 O, Al shares corners with 3 Ca, 1 Al (Al–O–Al 180°) and 3 Bi. Through its 3 O, Bi shares corners with 3 Ca and 3 Al.", "No moments survive from a start with parallel spins.", "The band gap is indirect, from a point near k = (0.29, 0.29, 0) to a point near k = (0.34, 0.34, 0). At their nearest, the two edges' k-points lie 0.12 Å⁻¹ apart. The least direct gap lies at a point near k = (0.33, 0.33, 0.01). Here k is in the reciprocal axes of the conventional cell.", "Without spin–orbit coupling, a wide gap in r²SCAN of an oxide of Bi is typically within about 10% of the measured edge of absorption."]}, "run_times": {"relaxation_and_ground_state": ["The learned potential PET-MAD, first guess at the structure, which DFT may not use (12 atoms): 12 s on 4 vCPUs (Intel Xeon).", "r²SCAN single point, 3 runs (12 atoms): from 9 s (32 k-points) to 13 s (196 k-points) on 4 vCPUs, summing to 32 s.", "r²SCAN relaxation (12 atoms, 49 k-points, 6 steps): 15 s on 4 vCPUs (AMD EPYC).", "r²SCAN single point with band energies, 4 runs (12 atoms, 49 k-points): from 11 s (bands at 30 k-points) to 18 s (bands at 52 k-points) on 4 vCPUs (AMD EPYC), summing to 53 s.", "r²SCAN+SOC single point with band energies, 2 runs (12 atoms, 32 k-points): 10 s (bands at 13 k-points) and 14 s (with a search for the band edges over many further k-points) on 16 vCPUs (AMD EPYC).", "Together these used 14 vCPU-minutes."]}}